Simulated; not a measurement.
{"formula": "NiPd4", "space_group": "R-3m", "property": "magnetic moments under pressure", "method": {"name": "r²SCAN, from cells of slightly less and more volume with the shape and atoms relaxed, at 0 K", "program": "dft", "known_error": "In our tests of r²SCAN on three strongly magnetic metals, the net moment's fall with pressure was within 12% of the measured one in two of them, but three times too small in YFe₂, and in 29 crystals whose d ln m/d ln V was 1 or more, another meta-GGA found no magnetic order in half, and typically differed by a factor of two in the rest."}, "notes": ["The remaining notes are on the crystal's structure and ground state.", "r²SCAN can give a metal moments that are too large, or that the real one lacks, and can choose the wrong order."], "caution": "The crystal's structure or ground state is in some doubt; see the notes after the results.", "values": {"log_moment_slope_with_log_volume": 0.33, "hydrostatic_bulk_modulus_GPa": 182}, "structure": {"cell": {"a": 2.738, "c": 32.962}, "sites": [["Ni", "3a", 0, 0, 0], ["Pd", "6c", 0, 0, 0.2015], ["Pd", "6c", 0, 0, 0.395]], "relaxed_in": "r²SCAN", "starting_structure": "a calculated one from the Alexandria database"}, "ground_state": {"method": "r²SCAN", "program": "dft", "energy_above_hull_meV_per_atom": 7, "magnetic_order": "ferromagnetic", "kind_of_order_is_decided_in_this_method": false}, "notes_on_the_results": {"notes": ["With 2% less and more volume (steps of 0.02 in ln V), and the shape and atoms relaxed, in the same magnetic order, the pressure changes by +3.83 and −3.44 GPa, which is a bulk modulus of 182 GPa. Each 1% of volume changes a by 0.33% and c by 0.33%.", "The integral of the spin density's size, which is 0.54 μB per atom, changes by −0.71% when squeezed and by +0.61% when stretched, so d ln m/d ln V is 0.33. The net moment changes by −0.013 and +0.010 μB per formula unit.", "The remaining notes are on the crystal's structure and ground state.", "Another structure of this formula, one from Alexandria in space group I4/mmm, lies 5 meV per atom below the crystal.", "The magnetic order is undecided, since the lowest states are too close to rank with confidence."]}, "run_times": {"this_property": ["r²SCAN relaxation in a fixed cell, 5 runs (5 atoms, 1,568 k-points, spin-polarised): from 17 s to 27 s (both of those: 3 steps) on 16 vCPUs (AMD EPYC), summing to 1.7 min."]}}